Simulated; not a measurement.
{"formula": "Mo4O4(PO4)5", "space_group": "Cc", "property": "effective masses", "method": {"name": "r²SCAN+U without spin–orbit coupling or phonons, as the bare bands' conductivity masses, averaged over each edge's carriers at 300 K", "program": "The DFT code and BoltzTraP2 26.3.1"}, "notes": ["A carrier's mass is the harmonic mean over directions.", "The distance to the next band is the least at one k-point, among the states within 0.1 eV of the edge.", "A density-of-states mass is that of one band with both spins which would hold as many carriers.", "The moments are held in their order, which a real crystal may have lost at 300 K. Another order, even of nearly the same energy, can halve or double a heavy mass.", "Values are capped at 50 mₑ. A heavier mass is only rough, and the interpolation's noise can make it far too light.", "These masses can depend strongly on the U, and with the same U two codes differed by a quarter in one of our tests. Real carriers in such a crystal may hop as small polarons, which are left out.", "Coordinates of k are in the reciprocal axes of the conventional cell.", "The remaining notes are on the crystal's structure and ground state.", "The gap in r²SCAN+U may be too narrow, but a U on Mo or W can also open a gap in a crystal that is really a metal.", "r²SCAN+U can choose the wrong magnetic order, or give one to a crystal that really has none.", "A U can give moments to a compound with one d electron that really has none, as it does the metal SrVO₃, and VO₂, whose ions really pair."], "caution": "Some of these results are doubtful; see the notes after them.", "values": {"electron_mass_mₑ": 22, "electron_masses_by_direction_mₑ": {"at 12° from the normal to the ab plane": 15, "along b": 24, "at 12° from a": 39}, "electron_density_of_states_mass_mₑ": 8.8, "effective_density_of_conduction_states_at_300_K_per_cm3": 6.5e+20, "conduction_bottom_at": "near k = (0, 0.46, 0)", "distance_to_the_next_conduction_band_of_its_spin_eV": 0.0, "distance_to_the_conduction_bottom_of_the_other_spin_eV": 0.03, "hole_mass_mₑ": 12, "hole_masses_by_direction_mₑ": {"along a": 4.8, "along b": 20, "normal to the ab plane": "over 50"}, "hole_density_of_states_mass_mₑ": 9.0, "effective_density_of_valence_states_at_300_K_per_cm3": 6.7e+20, "valence_top_at": "zone-boundary point k = (1, 0, 0)", "distance_to_the_next_valence_band_of_its_spin_eV": 0.0, "distance_to_the_valence_top_of_the_other_spin_eV": 1.22}, "structure": {"cell": {"a": 17.475, "b": 8.352, "c": 15.016, "beta": 119.52}, "sites": [["Mo", "4a", 0, 0.1854, 0], ["Mo", "4a", 0.0597, 0.3045, 0.3285], ["Mo", "4a", 0.2611, 0.3054, 0.8045], ["Mo", "4a", 0.3165, 0.1917, 0.1299], ["P", "4a", 0.1456, 0.3251, 0.9171], ["P", "4a", 0.1588, 0.0988, 0.5653], ["P", "4a", 0.1723, 0.3287, 0.2149], ["P", "4a", 0.4054, 0.0081, 0.8544], ["P", "4a", 0.4128, 0.4883, 0.7745], ["O", "4a", -0.002, 0.0955, 0.2936], ["O", "4a", 0.0676, 0.249, 0.9158], ["O", "4a", 0.0786, 0.0061, 0.0462], ["O", "4a", 0.0906, 0.3107, 0.1066], ["O", "4a", 0.128, 0.4941, 0.3906], ["O", "4a", 0.1354, 0.1962, 0.4705], ["O", "4a", 0.1475, 0.2452, 0.2913], ["O", "4a", 0.1704, 0.2394, 0.8456], ["O", "4a", 0.1816, 0.4939, 0.7375], ["O", "4a", 0.1848, 0.196, 0.6598], ["O", "4a", 0.2265, 0.3253, 0.0281], ["O", "4a", 0.2346, 0.0169, 0.0819], ["O", "4a", 0.2515, 0.2501, 0.2206], ["O", "4a", 0.3232, 0.0872, 0.8413], ["O", "4a", 0.3283, 0.3861, 0.9177], ["O", "4a", 0.3392, 0.3683, 0.742], ["O", "4a", 0.3682, 0.1378, 0.0672], ["O", "4a", 0.39, 0.0755, 0.255], ["O", "4a", 0.3891, 0.3817, 0.1922], ["O", "4a", 0.4284, 0.4271, 0.3733], ["O", "4a", 0.4337, 0.1208, 0.4383], ["O", "4a", 0.4447, 0.3645, 0.5596], ["O", "4a", 0.4819, 0.1266, 0.8849], ["O", "4a", 0.4919, 0.1164, 0.7146]], "relaxed_in": "r²SCAN+U (U = 2.7 eV on Mo)", "starting_structure": "a calculated one from the Materials Project"}, "ground_state": {"method": "r²SCAN+U", "program": "dft", "energy_above_hull_meV_per_atom": 5, "magnetic_order": "ferromagnetic", "kind_of_order_is_decided_in_this_method": false}, "notes_on_the_results": {"notes": ["The conduction band comes within 0.02 eV of its bottom at the zone-boundary point k = (0.5, 0.5, 0) too.", "The valence band comes within 0.02 eV of its top at the zone-boundary point k = (0.5, 0.5, 0) too.", "Holes, whose edge lies at the zone-boundary point k = (1, 0, 0): 4.82 mₑ along a, 20.2 along b and over 1300 normal to the ab plane, with a harmonic mean of 11.6. Their band comes within 0.02 eV of that edge at the zone-boundary point k = (0.5, 0.5, 0), where the gap counts as direct. Their density-of-states mass, that of one band with both spins which would hold as many carriers as all their valleys do, is 8.97 mₑ. At the edge's own wavevector, the next band of its spin lies 0.01 eV lower. Among the states within 0.1 eV of the edge, that vertical distance falls to zero. The other spin's edge lies about 1.22 eV lower.", "The remaining notes are on the crystal's structure and ground state.", "The magnetic order is undecided, since the lowest states are too close to rank with confidence. The spins lie 8.2 Å or more apart and hardly couple, so they would be paramagnetic at all but the lowest temperatures."], "on_the_method": {"known_error": "We have no test on magnets or on bands as narrow as its electrons' and holes', whose masses depend strongly on the functional and the U, and whose real carriers often hop as small polarons."}}, "run_times": {"this_property": ["r²SCAN+U single point with band energies, 8 runs (66 atoms, 48 k-points, spin-polarised): from 76 s (bands at 1 k-point) to 8.1 min (bands at 160 k-points) on 16 vCPUs (AMD EPYC), summing to 45 min.", "BoltzTraP2, band interpolation and Boltzmann transport (66 atoms, 14 bands, 235 irreducible k-points): 4 s on 4 vCPUs (AMD EPYC).", "Together these used 12 vCPU-hours."]}}